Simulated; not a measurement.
{"material": "A free film of monoclinic (P2₁/c) HfO2 with (011) faces, 8 layers of cations thick, at its crystal's own lattice, with 3 × (O added as a peroxide) on each face of the cell", "series": ["A free film of monoclinic (P2₁/c) HfO2 with (011) faces, 8 layers of cations thick, at its crystal's own lattice, with both faces ended alike. What changes is the ending.", "A free film of monoclinic (P2₁/c) HfO2 with (011) faces, 8 layers of cations thick, at its crystal's own lattice, with n × (O added as a peroxide) on each face of the cell. What changes is the number n.", "A free film of a compound in the phase monoclinic (P2₁/c) with (011) faces, 8 layers of cations thick, at its crystal's own lattice, with 3 × (O added as a peroxide) on each face of the cell. What changes is the compound.", "A free film of HfO2 with faces that come from the fluorite cube's {110}, 8 layers of cations thick, at its crystal's own lattice, with 3 × (O added as a peroxide) on each face of the cell. What changes is the phase and its face."], "method": "Plane-wave PAW DFT in VASP 6.6.1, with static nuclei and a 600 eV cutoff, on a neutral periodic film of Hf16O38 with 14 Å of vacuum and a dipole correction. It was cut from the crystal's r²SCAN+rVV10 structure (indexed on a cell of 5.087, 5.183 and 5.249 Å at 90.0°, 99.3° and 90.0°), with a face of 5.087 × 7.377 Å at 83.4°. Energies are on a 3×1 k-mesh that is shifted off Γ. Levels are on a 2×2 one with Γ, which can miss a band's edge, and so are HSE06's energies, as differences from r²SCAN+rVV10's. One-shot HSE06 is HSE06's energy and levels on r²SCAN+rVV10's orbitals, without self-consistency. There is no vibrational energy, substrate or electrode. The learned potential PET-MAD, with an electrostatic term of ours, relaxed 572 arrangements of a face on 2 cuts of the crystal, with the inside held, and then 64 whole films. It also relaxed 5 starts made from the forms that like films take at another thickness or strain, in a smaller cell or in a like compound. With steps from PET-MAD, r²SCAN+rVV10 relaxed 8 structures, and this is the lowest that keeps the phase. The others ended +0.13, +0.20, +0.25, +0.27, +0.27, +0.30 and +0.46 eV from it. No larger cell was searched, and no other phase unless this film or a like one fell into it. Every atom was free, with no symmetry. The other functionals' values are single points on that structure and on its crystal's. By our own marks, a film keeps its phase if at most a twentieth of its middle layers' bonds break, as few are new, and as vectors they lie within 0.42 Å of the crystal's on average. A bond that moves by over 1.2 Å counts as broken.", "known_errors": ["We have no measured energy for this sort of ending.", "The crystals' ionisation energies in HSE06, one-shot or self-consistent, against 9 from photoemission on oxides and GaN: 7% off on average (our mark is 10%), and 3 are too large in size; the changes between them are 71% off (mark 50%), and 24 of 27 go the right way. This missed our marks.", "A search with twice the effort, from another seed, found a lower form, by over 0.02 J/m², in 3 of 34 films with an ending or moved ions that keep their phase. The largest gain was 0.09 J/m², or 8% of their mean surface energy.", "The records give the forms so found, but a film with no such start may have missed as much.", "In PBEsol, Quantum ESPRESSO's energies for each area differ from VASP's by 1.1% on average, in 82 of our bare films.", "On average over the 348 of our bare HfO2 films that had both, one-shot HSE06 differs from self-consistent HSE06 by 0.3% in the energy for each area, +0.05 eV (+0.6%) in the ionisation energy and +0.13 eV (+2.5%) in the gap.", "Another code, our DFT code, with its own PAW files, puts the polar, antipolar and tetragonal crystals' r²SCAN+rVV10 energies over the monoclinic's within 2.1 meV per cation of VASP's, and within 3.5%."], "thickness_at_the_crystal's_density_nm": 1.47, "r²SCAN+rVV10_phase": "Of the 84 bonds that its middle has as cut, it has broken 0, and it has made 0 new. As vectors they lie 0.08 Å from the crystal's. The coordination there is 6.7. So it keeps its phase.", "energies": {"about": "The film's energy over that of its crystal and the gases, for the area of its two faces, so it's their mean. The cell takes up 3 O2, as free molecules at 0 K.", "surface_energy_J_per_m2": {"r²SCAN+rVV10": 2.569, "r²SCAN": 2.486, "PBEsol": 2.172, "LDA": 2.003, "one-shot HSE06": 2.577, "spread_as_percent_of_the_main_value": 22}, "the_compound's_usual_phase": "monoclinic (P2₁/c)", "the_film's_energy_over_that_phase's_crystal_and_the_gases_meV_per_cation": {"r²SCAN+rVV10": 747.1, "r²SCAN": 723.0, "PBEsol": 631.7, "LDA": 582.6, "one-shot HSE06": 749.5}, "coverage": "8.05 × (O added as a peroxide) per nm²", "energy_of_the_change_from_the_bare_film_eV": {"for": "each (O added as a peroxide)", "r²SCAN+rVV10": 0.454, "r²SCAN": 0.569, "PBEsol": 0.417, "LDA": 0.133, "one-shot HSE06": 0.747, "methods_agree_on_the_sign": "yes"}}, "r²SCAN+rVV10_stress": {"about": "The film's stress beyond its crystal's, as the mean of its two faces. It's positive where a face would shrink, and x is along the cell's first axis.", "surface_stress_N_per_m": {"xx": 0.4, "yy": 2.26, "xy": 1.57}}, "levels_eV": {"the_top's_vacuum_over_the_bottom's": {"r²SCAN+rVV10": 0.0, "r²SCAN": 0.0, "PBEsol": 0.0, "LDA": 0.0}, "about_the_edges": "Against the vacuum beside each face. The film's own edges are its last filled and first empty levels, wherever in the film they lie. The crystal's edges are those of the bulk, placed by the mean potential at the middle layers' cations, so they leave out surface states and confinement.", "the_film's_own_edges": {"r²SCAN+rVV10": {"top": {"ionisation_energy": 6.09, "electron_affinity": 2.54}, "bottom": {"ionisation_energy": 6.09, "electron_affinity": 2.55}, "gap": 3.54}, "one-shot HSE06": {"top": {"ionisation_energy": 6.96, "electron_affinity": 1.9}, "bottom": {"ionisation_energy": 6.96, "electron_affinity": 1.91}, "gap": 5.06}}, "the_crystal's_edges": {"r²SCAN+rVV10": {"top": {"ionisation_energy": 6.92, "electron_affinity": 2.36}, "bottom": {"ionisation_energy": 6.92, "electron_affinity": 2.37}, "gap": 4.56}, "one-shot HSE06": {"top": {"ionisation_energy": 7.65, "electron_affinity": 1.9}, "bottom": {"ionisation_energy": 7.65, "electron_affinity": 1.9}, "gap": 5.75}}, "change_in_the_crystal's_ionisation_energy_from_the_bare_film_as_the_faces'_mean": {"r²SCAN+rVV10": 0.56, "one-shot HSE06": 0.55, "methods_agree_on_the_sign": "yes"}, "a_triplet's_energy_over_this_state_in_r²SCAN+rVV10": "about 4.0. "}, "r²SCAN+rVV10_structure": {"about": "Coordinations are Hoppe's effective ones, with their weighted bond lengths. An anion's charge is Bader's, with its hydrogens'. A face's anions are those down to 1.2 Å under its outer layer of cations.", "space_group_within_0.05_A": "P-1", "its_cut_leaves_two_like_faces": true, "the_crystal": {"coordination": 6.8, "bond_A": 2.125, "bader_charge_e": 2.65, "anions": ["4 O on 3 cations at 2.08 Å, -1.30 e", "4 O on 4 cations at 2.19 Å, -1.35 e"]}, "layers_of_cations_from_the_top": {"coordination": [6.7, 7.3, 6.7, 6.7, 6.7, 6.7, 7.3, 6.7], "bond_A": [2.115, 2.16, 2.123, 2.126, 2.126, 2.123, 2.16, 2.115], "bader_charge_e": [2.61, 2.65, 2.65, 2.66, 2.66, 2.65, 2.65, 2.61]}, "spacings_between_them_A": [1.987, 1.591, 2.092, 1.563, 2.092, 1.591, 1.987], "their_changes_from_the_crystal's_percent": [-7.2, 4.4, -2.2, 2.5, -2.2, 4.4, -7.2], "each_face's_anions_and_any_foreign_ones_inside": {"top": ["1 O on 3 cations at 2.08 Å, -1.27 e", "1 O of a peroxide on 1 cation at 2.05 Å, -0.58 e", "3 O of a peroxide on 2 cations at 2.20 Å, -0.68 e", "2 O of a peroxide on 3 cations at 2.25 Å, -0.74 e"], "bottom": ["1 O on 3 cations at 2.08 Å, -1.27 e", "1 O of a peroxide on 1 cation at 2.05 Å, -0.58 e", "3 O of a peroxide on 2 cations at 2.20 Å, -0.68 e", "2 O of a peroxide on 3 cations at 2.25 Å, -0.74 e"]}, "cell_A": [[5.087, 0.0, 0.0], [0.849, 7.328, 0.0], [0.0, 0.0, 28.9]], "fractional_positions": {"O": "0.3175 0.2827 0.7569; 0.4787 0.6360 0.7530; 0.0233 0.8476 0.7465; 0.7803 0.9360 0.7228; 0.8590 0.3695 0.7226; 0.3538 0.3155 0.7064; 0.4760 0.6523 0.7018; 0.3158 0.9997 0.6683; 0.9656 0.6233 0.6637; 0.8489 0.1447 0.6553; 0.3463 0.3442 0.6249; 0.5098 0.6604 0.6207; 0.9894 0.8633 0.5972; 0.8868 0.3849 0.5922; 0.5193 0.0018 0.5874; 0.3935 0.4969 0.5396; 0.0284 0.1215 0.5353; 0.9260 0.6419 0.5303; 0.4235 0.8420 0.5004; 0.5733 0.1618 0.4996; 0.0709 0.3619 0.4697; 0.9684 0.8823 0.4647; 0.6035 0.5070 0.4604; 0.4777 0.0018 0.4126; 0.1103 0.6188 0.4078; 0.0077 0.1404 0.4028; 0.4873 0.3433 0.3794; 0.6509 0.6595 0.3751; 0.1483 0.8590 0.3447; 0.0315 0.3802 0.3363; 0.6813 0.0039 0.3316; 0.5213 0.3513 0.2982; 0.6435 0.6880 0.2936; 0.1382 0.6340 0.2774; 0.2169 0.0675 0.2772; 0.9741 0.1559 0.2535; 0.5185 0.3674 0.2470; 0.6799 0.7207 0.2431", "Hf": "0.1278 0.5624 0.7289; 0.0751 0.1145 0.7175; 0.6693 0.4209 0.6590; 0.6740 0.8702 0.6499; 0.1541 0.1273 0.6046; 0.1613 0.5881 0.5942; 0.7531 0.9183 0.5324; 0.7609 0.3778 0.5217; 0.2360 0.6260 0.4783; 0.2437 0.0855 0.4676; 0.8358 0.4156 0.4058; 0.8430 0.8763 0.3954; 0.3232 0.1335 0.3501; 0.3279 0.5827 0.3410; 0.9221 0.8890 0.2825; 0.8695 0.4412 0.2711"}}, "notes_on_the_results": {"doubts": ["It lies on another cut of the crystal than the one that breaks the fewest bonds, on which it ended higher or left its phase. Like films may lie on either cut, and a difference between them can be mainly due to that.", "The bare film that its change counts from lies on another cut of the crystal, so that change includes rearranging the film from one cut to the other."]}, "run_times": ["a crystal's r²SCAN+rVV10 relaxation in VASP, with steps from PET-MAD (12 atoms): 473 s on 16 vCPUs (AMD EPYC).", "a search of the faces with the learned potential PET-MAD, 7 runs (48 to 54 atoms): 98 to 340 s each on 16 vCPUs (AMD EPYC, Intel Xeon).", "a film's r²SCAN+rVV10 relaxation in VASP, with steps from PET-MAD, 9 runs (48 to 54 atoms): 303 to 1,284 s each on 16 vCPUs (AMD EPYC, Intel Xeon).", "relaxations with the learned potential PET-MAD, 6 runs (48 to 54 atoms): 19 to 37 s each on 8 vCPUs (AMD EPYC, Intel Xeon).", "a film's single points in VASP, in r²SCAN+rVV10, r²SCAN, PBEsol and the LDA, with Bader's charges by critic2, 2 runs (48 to 54 atoms): 907 to 950 s each on 16 vCPUs (AMD EPYC).", "a film's r²SCAN+rVV10 single point in VASP, as a triplet (54 atoms): 2,457 s on 16 vCPUs (AMD EPYC).", "a film's one-shot HSE06 single point in VASP, after one in r²SCAN+rVV10, 2 runs (48 to 54 atoms): 457 to 643 s each on 16 vCPUs (Intel Xeon).", "a crystal's single points in VASP, in r²SCAN+rVV10, r²SCAN, PBEsol and the LDA, with Bader's charges by critic2 (12 atoms): 224 s on 8 vCPUs (AMD EPYC).", "a crystal's one-shot HSE06 single point in VASP, after one in r²SCAN+rVV10, 2 runs (12 atoms): 135 to 172 s each on 8 vCPUs (AMD EPYC).", "a crystal's single points in VASP, in r²SCAN+rVV10, r²SCAN, PBEsol and the LDA, with Bader's charges by critic2 (12 atoms): 176 s on 16 vCPUs (AMD EPYC).", "a film's HSE06 single point in VASP, after one in r²SCAN+rVV10 (48 atoms): 3,229 s on 32 vCPUs (AMD EPYC).", "a crystal's HSE06 single point in VASP, after one in r²SCAN+rVV10 (12 atoms): 598 s on 32 vCPUs (AMD EPYC).", "a molecule's r²SCAN+rVV10 relaxation in VASP, with steps from PET-MAD, and its single points in the other functionals (2 atoms): 832 s on 16 vCPUs (AMD EPYC)."]}